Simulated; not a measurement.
{"formula": "BaTe4O9", "space_group": "C2/c", "property": "the electronic and static permittivities, Born charges and optical vibrations at Γ", "method": {"name": "the dielectric response, starting from the crystal as relaxed in B3LYP", "program": "our DFT code", "run_in": "B3LYP", "by_quantity": ["birefringence: B3LYP, of the electrons alone, at long wavelengths; in size", "refractive index: B3LYP, of the electrons alone, at long wavelengths"], "in_general": "Perturbation theory gives the electronic permittivity and, except in most magnets, the Born charges. Where it can't take the ground state's functional, another stands in. Harmonic vibrations give the ions' part. Against measurements, r²SCAN's electronic permittivity was typically 5% off (HSE06's 2%), at worst 31% high or 66% low, and the top frequency 3%. Across 120 crystals, r²SCAN's static permittivity was typically 4% off below 20, and 21% above. Our DFT code gives the electrons' response and force constants. A repeat uses VASP. Our own scripts take slopes where runs give only forces or Berry phases, impose symmetry and sum rules, find the modes, and apply Gonze and Lee's formulas.", "caveats": ["Those differ slightly, which adds to the error of any difference between the runs, and can by itself fail a check."]}, "caution": "Some of these results are doubtful; see the notes after them.", "structure": {"cell": {"a": 20.579, "b": 4.637, "c": 23.642, "beta": 112.96}, "sites": [["Ba", "8f", 0.2072, 0.2169, 0.1581], ["Te", "8f", 0.0466, 0.3186, 0.6548], ["Te", "8f", 0.0814, 0.3626, 0.5046], ["Te", "8f", 0.119, 0.1739, 0.282], ["Te", "8f", 0.1962, 0.0287, 0.4496], ["O", "8f", 0.0031, 0.5168, 0.0572], ["O", "8f", 0.0656, 0.2961, 0.1833], ["O", "8f", 0.0965, 0.2034, 0.7468], ["O", "8f", 0.116, 0.2719, 0.436], ["O", "8f", 0.1272, 0.2624, 0.6399], ["O", "8f", 0.1329, 0.3075, 0.0319], ["O", "8f", 0.1702, 0.0499, 0.8617], ["O", "8f", 0.2049, 0.2351, 0.2762], ["O", "8f", 0.2398, 0.1803, 0.5502]], "relaxed_in": "B3LYP", "starting_structure": "a measured one from the Crystallography Open Database"}, "values": {"electronic_permittivity": 3.66, "static_permittivity": null, "refractive_index": 1.913, "birefringence": 0.195, "lowest_optical_vibration_at_Γ_in_cm⁻¹": null, "highest_vibration_at_Γ_without_the_longitudinal_shift_in_cm⁻¹": null, "highest_vibration_at_Γ_with_the_longitudinal_shift_in_cm⁻¹": null}, "notes_on_the_results": {"notes": ["Our DFT code calculated the response to a field by perturbation theory in B3LYP, for the relaxed crystal. The field's k-mesh was a little too coarse. So the response is corrected by two thirds of the change that r²SCAN shows from that mesh to a converged one, since HSE06's electronic permittivity changed by about that share in our tests. Uncorrected, its mean is 3.64.", "Electronic permittivity ε∞, with the ions held: 3.39 along b, and from 3.44 to 4.15 in the plane of a and c, with a mean of 3.66. Well below the gap and above the vibrations, the mean gives a refractive index of 1.913, and the birefringence is 0.195.", "Born charges in e, as means over directions, with their range over an element's sites: Ba +2.74, Te +3.92 to +4.09, O −2.58 to −1.68.", "The run for the vibrations at Γ was stopped at our time limit, so neither they nor the static permittivity are given."], "on_the_method": {"caveats": ["Our DFT code calculated the response to a field by perturbation theory in B3LYP, for the relaxed crystal. The field's k-mesh was a little too coarse. So the response is corrected by two thirds of the change that r²SCAN shows from that mesh to a converged one, since HSE06's electronic permittivity changed by about that share in our tests."]}}, "run_times": {"this_calculation": ["Our DFT code, B3LYP DFPT Γ-point phonons with their ground state, unfinished (56 atoms, 12 k-points): 10 h on 32 vCPUs (AMD EPYC).", "Our DFT code, B3LYP single point (56 atoms, 5 k-points): 66 s on 16 vCPUs (AMD EPYC).", "Our DFT code, B3LYP DFPT permittivity and Born charges with their ground state (56 atoms, 5 k-points): 15 min on 32 vCPUs (AMD EPYC).", "Our DFT code, r²SCAN DFPT permittivity and Born charges with their ground state (56 atoms, 5 k-points): 10 min on 16 vCPUs (Intel Xeon).", "Our DFT code, r²SCAN DFPT permittivity and Born charges with their ground state (56 atoms, 12 k-points, further k-points of its own for the field's response): 2.3 min on 16 vCPUs (AMD EPYC).", "Together these used 344 vCPU-hours."]}}